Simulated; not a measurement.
{"formula": "TlMnBr2F", "space_group": "P4/mmm", "property": "effective masses", "method": {"name": "r²SCAN+U+rVV10 without spin–orbit coupling or phonons, as the bare bands' conductivity masses, averaged over each edge's carriers at 300 K", "program": "The DFT code and BoltzTraP2 26.3.1", "known_error": "We have no test on magnets, whose masses depend strongly on the functional and the U."}, "notes": ["A carrier's mass is the harmonic mean over directions.", "The distance to the next band is the least at one k-point, among the states within 0.1 eV of the edge.", "Spin–orbit coupling on its heavy atoms can change the masses markedly.", "The moments are held in their order, which a real crystal may have lost at 300 K. Another order, even of nearly the same energy, can halve or double a heavy mass.", "These masses can depend strongly on the U, and with the same U two codes differed by a quarter in one of our tests. Real carriers in such a crystal may hop as small polarons, which are left out.", "The remaining notes are on the crystal's structure and ground state.", "In our tests on five chlorides and bromides, the gap in r²SCAN with a U was up to 1.5 eV too narrow. We have tested no fluoride, whose gap may be several eV too narrow.", "With spin–orbit coupling a gap in r²SCAN+U+rVV10 is usually too narrow, so it needn't be nearer the real one than the gap without.", "r²SCAN+U+rVV10 can choose the wrong magnetic order, or give one to a crystal that really has none."], "structure": {"cell": {"a": 5.469, "c": 4.019}, "sites": [["Tl", "1a", 0, 0, 0], ["Mn", "1d", 0.5, 0.5, 0.5], ["Br", "2e", 0, 0.5, 0.5], ["F", "1c", 0.5, 0.5, 0]], "relaxed_in": "r²SCAN+U+rVV10 (U = 1.7 eV on Mn)", "starting_structure": "a calculated one from the Alexandria database"}, "values": {"electron_mass_mₑ": 0.26, "electron_masses_by_direction_mₑ": {"in the ab plane": 0.3, "along c": 0.21}, "electron_density_of_states_mass_mₑ": 0.26, "effective_density_of_conduction_states_at_300_K_per_cm3": 3.4e+18, "distance_to_the_next_conduction_band_of_its_spin_eV": 1.31, "hole_mass_mₑ": 0.5, "hole_masses_by_direction_mₑ": {"in the ab plane": 0.52, "along c": 0.46}, "hole_density_of_states_mass_mₑ": 0.47, "effective_density_of_valence_states_at_300_K_per_cm3": 8e+18, "distance_to_the_next_valence_band_of_its_spin_eV": 0.41}, "ground_state": {"method": "r²SCAN+U+rVV10", "program": "dft", "energy_above_hull_meV_per_atom": 28, "magnetic_order": "antiferromagnetic"}, "notes_on_the_results": {"notes": ["The magnetic cell is twice as large as the crystal's primitive cell. That folds the bands, so the next band can be the same one, brought from another wavevector."]}, "run_times": {"this_property": ["r²SCAN+U+rVV10 single point with band energies, 6 runs (10 atoms, 192 k-points, spin-polarised): from 10 s (bands at 30 k-points) to 34 s (bands at 320 k-points) on 16 vCPUs (Intel Xeon), summing to 2.2 min.", "BoltzTraP2, band interpolation and Boltzmann transport (10 atoms, 8 bands, 260 irreducible k-points): 7 s on 4 vCPUs (AMD EPYC).", "Together these used 35 vCPU-minutes."]}}